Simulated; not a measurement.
{"material": "amorphous La₀.₉Y₀.₁O₁.₅ on 4H-SiC", "family": "amorphous insulators on GaN and silicon carbide", "design": {"channel": "4H-SiC", "host": "La", "guest": "Y", "share": 0.1, "nitrogen": 0}, "what": "one cell of amorphous La₀.₉Y₀.₁O₁.₅", "formula": "La34Y4O57", "method": "Quenched from the melt with the learned potential PET-MAD, which also gave the vibrations, and relaxed with its cell in r²SCAN (our DFT code). The gap with vibrations is from one snapshot, so its difference from the gap at rest is noisy. A gap is at Γ. It passes over one filled level for every 20 anions, and up to as many empty ones that are spread over fewer than ten atoms. The optical permittivity is from r²SCAN in VASP.", "check_against_measurements": {"summary": "Barriers for holes were compared with 18 photoemission values from three groups, mostly of simple oxides on GaN. A change of insulator within one group's values was 0.63 eV off, against 1.03 eV for predicting no change, but among the metal oxides alone it was hardly better than predicting no change. Barriers for electrons failed the same check (1.6 eV off, no better than no change), and oxynitrides, the interface's own dipole and the other properties are unchecked.", "properties": {"barrier for holes": {"bar": "missed, with an error in a change of 0.63 eV, where 0.5 was allowed and predicting no change gives 1.03", "least_change_taken_as_resolved": "0.65 eV"}}, "failed": {"barrier for electrons": "an error in a change of 1.63 eV, against a bar of 0.50 and 1.60 for predicting no change"}}, "known_limit": "Against 12 measured cases on GaN and SiC, ten of this method's conduction edges were within about 0.8 eV, as often high as low. MgO's was about 3 eV too low, and that of an oxide of Al and Ti 1.5 eV too high. So a change in the barrier for electrons between insulators was no better than predicting none.", "caveats": ["By our own rule, a cell is partly crystallised if its cations' strongest Bragg peak is over half a perfect crystal's. Glassy ones have 0.15 to 0.4 of it, and some lie between.", "The hybrid's gaps of these glasses can miss those of real films by about 2 eV either way. Silica's is 9.9 eV against a measured 8.9 (Afanas'ev and Stesmans, 2000), and MgO's barriers on GaN are 2.3 eV for holes and 0.1 for electrons, against a measured 1.2 and 2.8 (Supardan and colleagues, 2019)."], "quench_ps": 13.8, "partly_crystallised": true, "density_g_cm3": 6.006, "optical_permittivity_zz": 4.214, "gap_ev": {"r2scan": 3.728, "hse06": 4.73, "dielectric_dependent_pbe0": 5.358, "dielectric_dependent_pbe0_with_vibrations": 5.384}, "cations": {"La": {"anions_around": 6.206, "median_bond_angstrom": 2.456}, "Y": {"anions_around": 5.75, "median_bond_angstrom": 2.267}}, "largest_force_left_ev_angstrom": 0.022, "structure_from_learned_potential": {"lattice_angstrom": [[11.774, 0.0, 0.0], [0.0, 11.774, 0.0], [0.0, 0.0, 11.774]], "sites_fractional": [["La", 0.587, 0.6755, 0.2525], ["La", 0.719, 0.8456, 0.4962], ["O", 0.4526, 0.5643, 0.3532], ["La", 0.3047, 0.6492, 0.9503], ["O", 0.8952, 0.955, 0.718], ["O", 0.0731, 0.3149, 0.059], ["O", 0.5017, 0.2197, 0.7901], ["La", 0.9013, 0.6495, 0.7185], ["O", 0.7089, 0.0523, 0.5233], ["La", 0.8685, 0.6192, 0.3666], ["O", 0.0457, 0.0849, 0.1661], ["O", 0.2127, 0.8012, 0.8935], ["La", 0.2549, 0.8408, 0.7089], ["O", 0.1581, 0.2486, 0.7453], ["O", 0.3929, 0.0099, 0.6556], ["O", 0.1382, 0.3144, 0.4469], ["O", 0.975, 0.5591, 0.2081], ["O", 0.2775, 0.4647, 0.8816], ["O", 0.2987, 0.0495, 0.2016], ["Y", 0.8046, 0.8824, 0.8742], ["La", 0.0748, 0.8843, 0.0022], ["O", 0.4354, 0.724, 0.7898], ["La", 0.1024, 0.4242, 0.2555], ["O", 0.9466, 0.7554, 0.9039], ["La", 0.2048, 0.1557, 0.5347], ["O", 0.5321, 0.4681, 0.9194], ["La", 0.0981, 0.3894, 0.8626], ["O", 0.7282, 0.7924, 0.0322], ["O", 0.6679, 0.6331, 0.4529], ["Y", 0.2014, 0.1715, 0.1002], ["La", 0.8447, 0.1468, 0.4013], ["La", 0.9725, 0.3669, 0.5737], ["La", 0.5197, 0.1663, 0.5676], ["La", 0.3888, 0.4044, 0.0641], ["O", 0.9221, 0.9654, 0.368], ["O", 0.6775, 0.025, 0.8383], ["O", 0.2463, 0.5424, 0.1206], ["La", 0.1633, 0.5951, 0.5563], ["O", 0.7342, 0.2893, 0.0064], ["O", 0.2144, 0.5369, 0.3677], ["O", 0.3524, 0.227, 0.9896], ["La", 0.2941, 0.6707, 0.2588], ["La", 0.0295, 0.0985, 0.7964], ["La", 0.0057, 0.9121, 0.5552], ["O", 0.7894, 0.5609, 0.8923], ["O", 0.6974, 0.7726, 0.7623], ["O", 0.9575, 0.8285, 0.1586], ["La", 0.8726, 0.648, 0.061], ["O", 0.3045, 0.747, 0.5299], ["O", 0.0886, 0.7556, 0.6538], ["O", 0.538, 0.0479, 0.1447], ["O", 0.8212, 0.4777, 0.6504], ["O", 0.9065, 0.012, 0.969], ["La", 0.6012, 0.6518, 0.9044], ["La", 0.4166, 0.4047, 0.7471], ["Y", 0.44, 0.1701, 0.2556], ["O", 0.7953, 0.1567, 0.2095], ["O", 0.2963, 0.3027, 0.2257], ["O", 0.9071, 0.2629, 0.8213], ["O", 0.5329, 0.2946, 0.1431], ["O", 0.3898, 0.1112, 0.4257], ["La", 0.9084, 0.1935, 0.0458], ["La", 0.7812, 0.1231, 0.6982], ["La", 0.484, 0.6486, 0.5652], ["La", 0.4008, 0.9122, 0.101], ["Y", 0.0942, 0.9454, 0.268], ["O", 0.2064, 0.8282, 0.1575], ["O", 0.0521, 0.5047, 0.7108], ["O", 0.1519, 0.0072, 0.6793], ["O", 0.1629, 0.0678, 0.9408], ["O", 0.5336, 0.8438, 0.5544], ["O", 0.8836, 0.7466, 0.5323], ["O", 0.7302, 0.8064, 0.304], ["O", 0.171, 0.9651, 0.4361], ["La", 0.7983, 0.9338, 0.179], ["La", 0.7233, 0.3934, 0.8193], ["La", 0.5673, 0.1559, 0.9771], ["La", 0.6746, 0.4325, 0.5128], ["O", 0.9578, 0.1523, 0.573], ["O", 0.36, 0.2731, 0.5948], ["O", 0.4378, 0.9903, 0.9125], ["O", 0.7288, 0.5495, 0.1925], ["O", 0.5729, 0.5032, 0.6795], ["O", 0.9996, 0.5251, 0.4619], ["La", 0.3221, 0.1263, 0.8154], ["La", 0.3747, 0.9154, 0.4406], ["O", 0.6846, 0.2778, 0.6368], ["La", 0.7029, 0.3505, 0.2017], ["O", 0.4583, 0.6927, 0.0688], ["La", 0.3542, 0.3952, 0.4209], ["La", 0.5343, 0.9049, 0.7569], ["O", 0.8241, 0.3534, 0.3996], ["O", 0.4404, 0.8188, 0.2839], ["O", 0.3405, 0.5096, 0.5893], ["O", 0.5452, 0.2985, 0.4022]]}, "structure_after_r2scan": {"lattice_angstrom": [[12.216, 0.146, -0.691], [0.146, 11.899, -0.086], [-0.691, -0.086, 11.436]], "sites_fractional": [["La", 0.5663, 0.6604, 0.2576], ["La", 0.7146, 0.86, 0.5282], ["O", 0.4335, 0.5128, 0.2472], ["La", 0.3014, 0.6295, 0.8847], ["O", 0.8706, 0.9558, 0.6863], ["O", 0.0527, 0.308, 0.1167], ["O", 0.4636, 0.258, 0.892], ["La", 0.9536, 0.6408, 0.7354], ["O", 0.6961, 0.0689, 0.5249], ["La", 0.8479, 0.603, 0.4064], ["O", 0.0622, 0.0614, 0.1561], ["O", 0.2438, 0.82, 0.9208], ["La", 0.2625, 0.8627, 0.7173], ["O", 0.1514, 0.2343, 0.7091], ["O", 0.3679, 0.0285, 0.6629], ["O", 0.0961, 0.2814, 0.442], ["O", 0.9304, 0.5563, 0.2335], ["O", 0.3385, 0.5554, 0.6979], ["O", 0.3304, 0.0454, 0.1675], ["Y", 0.8075, 0.8853, 0.856], ["La", 0.0853, 0.8929, 0.0041], ["O", 0.451, 0.7563, 0.7974], ["La", 0.0621, 0.4192, 0.3014], ["O", 0.9509, 0.7697, 0.8987], ["La", 0.2127, 0.142, 0.534], ["O", 0.447, 0.5045, 0.9233], ["La", 0.0867, 0.4106, 0.9382], ["O", 0.7231, 0.8042, 0.0048], ["O", 0.6594, 0.5977, 0.4454], ["Y", 0.2003, 0.1705, 0.1173], ["La", 0.8184, 0.1544, 0.4005], ["La", 0.0083, 0.36, 0.6108], ["La", 0.5101, 0.1471, 0.5629], ["La", 0.395, 0.388, 0.0687], ["O", 0.9001, 0.9725, 0.3772], ["O", 0.6782, 0.0358, 0.836], ["O", 0.2253, 0.5355, 0.0379], ["La", 0.1933, 0.5976, 0.562], ["O", 0.7435, 0.2952, 0.9961], ["O", 0.2207, 0.5276, 0.36], ["O", 0.244, 0.2874, 0.9767], ["La", 0.2737, 0.6471, 0.2097], ["La", 0.0312, 0.1096, 0.7883], ["La", 0.9979, 0.8975, 0.558], ["O", 0.9124, 0.5323, 0.9196], ["O", 0.6865, 0.7999, 0.7243], ["O", 0.9296, 0.8405, 0.1525], ["La", 0.8748, 0.6657, 0.0707], ["O", 0.3182, 0.749, 0.5497], ["O", 0.1102, 0.7472, 0.6619], ["O", 0.5661, 0.0131, 0.1581], ["O", 0.8418, 0.4695, 0.6497], ["O", 0.92, 0.0249, 0.928], ["La", 0.5871, 0.6533, 0.9385], ["La", 0.466, 0.4031, 0.743], ["Y", 0.4664, 0.1459, 0.2573], ["O", 0.7881, 0.1353, 0.19], ["O", 0.3273, 0.2764, 0.2286], ["O", 0.9349, 0.2785, 0.8465], ["O", 0.5502, 0.2709, 0.1441], ["O", 0.3897, 0.0858, 0.4147], ["La", 0.9119, 0.1771, 0.0558], ["La", 0.7779, 0.1386, 0.71], ["La", 0.5016, 0.6641, 0.6149], ["La", 0.4013, 0.9, 0.0692], ["Y", 0.0515, 0.9311, 0.2757], ["O", 0.1702, 0.8187, 0.1889], ["O", 0.0972, 0.5097, 0.7556], ["O", 0.132, 0.0004, 0.6738], ["O", 0.1688, 0.0681, 0.941], ["O", 0.5251, 0.8662, 0.5421], ["O", 0.8815, 0.738, 0.55], ["O", 0.7182, 0.7881, 0.3189], ["O", 0.159, 0.9548, 0.4403], ["La", 0.7547, 0.9208, 0.1901], ["La", 0.7768, 0.4152, 0.8333], ["La", 0.5971, 0.1406, 0.9957], ["La", 0.6706, 0.4138, 0.5205], ["O", 0.9103, 0.1878, 0.5878], ["O", 0.3671, 0.2752, 0.5887], ["O", 0.4477, 0.012, 0.9143], ["O", 0.6858, 0.5641, 0.1139], ["O", 0.617, 0.5352, 0.7728], ["O", 0.0176, 0.5171, 0.4839], ["La", 0.3119, 0.1535, 0.8376], ["La", 0.3508, 0.8944, 0.4162], ["O", 0.6462, 0.2881, 0.6836], ["La", 0.7082, 0.3752, 0.1747], ["O", 0.4509, 0.7049, 0.0567], ["La", 0.3773, 0.3902, 0.3989], ["La", 0.5314, 0.9235, 0.7568], ["O", 0.7963, 0.3636, 0.3694], ["O", 0.4143, 0.7748, 0.2797], ["O", 0.4918, 0.4811, 0.543], ["O", 0.5457, 0.2665, 0.4108]]}, "run_times": ["r²SCAN and HSE06 on the channel's crystal in our DFT code (8 atoms): 8 s on 16 vCPUs (Intel Xeon).", "melt, quench and vibrations of the glass with PET-MAD, 6 runs (95 atoms): 1,788 to 1,852 s each on 4 vCPUs (AMD EPYC).", "r²SCAN relaxation of the glass in our DFT code, 6 runs (95 atoms): 297 to 774 s each on 16 vCPUs (AMD EPYC, Intel Xeon).", "levels of the glass in our DFT code, once with HSE06 and twice with dielectric-dependent PBE0, 6 runs (95 atoms): 332 to 578 s each on 16 vCPUs (AMD EPYC, Intel Xeon).", "melt and quench of the insulator on the channel with PET-MAD, 10 runs (265 atoms): 1,187 to 1,265 s each on 16 vCPUs (AMD EPYC).", "r²SCAN relaxation of the stack in our DFT code, 10 runs (361 atoms): 265 to 736 s each on 16 vCPUs (AMD EPYC, Intel Xeon)."]}